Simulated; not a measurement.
{"formula": "AgGaSn", "space_group": "Imm2", "property": "electric field gradients and quadrupole couplings", "method": {"name": "r²SCAN", "program": "dft", "known_error": "In our tests on 74 crystals, 83 quadrupole couplings of various elements lay typically 10% from the measured ones, and within 25% four times in five, though small ones can be far off."}, "notes": ["The gradients are for atoms at rest. Vzz is the tensor's principal value of largest size. A coupling is the size of eQVzz/h, for the isotope's tabulated quadrupole moment Q (Stone, IAEA, INDC(NDS)-0833, 2021). A site's number counts its element's sites in the structure's order.", "Spin–orbit coupling is left out, which can move the gradients at and beside Sn. In our tests it moved some heavy elements' by next to nothing, and Bi's in Bi₂Se₃ by over half.", "The remaining notes are on the crystal's structure and ground state.", "r²SCAN puts grey tin, the reference for Sn, about 0.1 eV per atom too far below white tin, the metal (against the real difference in Mehl et al., arXiv:2010.07168). So a metal's formation energy can be about 0.1 eV too high for each Sn atom, as our fit to measured intermetallics also finds, with a wide scatter. That changes its energy above the hull only where elemental Sn is a competing phase."], "caution": "Some of these results are doubtful; see the notes after them.", "structure": {"cell": {"a": 4.449, "b": 12.093, "c": 4.85}, "sites": [["Ag", "2a", 0, 0, 0], ["Ag", "2b", 0, 0.5, 0.1516], ["Ga", "4d", 0, 0.127, 0.5121], ["Sn", "4d", 0, 0.3483, 0.6445]], "relaxed_in": "r²SCAN", "starting_structure": "a calculated one from the Alexandria database"}, "values": {"sites": {"Ag1": {"Vzz_1e21_V_per_m2": 1.3, "asymmetry": 0.75}, "Ag2": {"Vzz_1e21_V_per_m2": -2.09, "asymmetry": 0.35}, "Ga": {"Vzz_1e21_V_per_m2": 1.76, "asymmetry": 0.11, "Vzz_axis": "along c", "isotope": "69Ga", "quadrupole_coupling_size_MHz": 7.3, "highest_NQR_line_MHz": 3.66}, "Sn": {"Vzz_1e21_V_per_m2": 4.95, "asymmetry": 0.67}}}, "ground_state": {"method": "r²SCAN", "program": "dft", "energy_above_hull_meV_per_atom": 98, "magnetic_order": "none"}, "notes_on_the_results": {"notes": ["Among the atoms of Ga, Vzz lies along 2 different directions.", "By Löwdin's projections, Ga's p orbital along the axis of Vzz holds 0.74 electrons, and the two across it 0.75 each on average. These counts move charge from anions to cations, so they compare only between sites with like neighbours, and to about 0.03 electron. In our tests an imbalance of under 0.2 electron followed the gradient poorly.", "At Ag1, Ag2 and Sn, a coarser mesh of k-points may change the gradient by up to a quarter, or by 0.04 × 10²¹ V/m² where it is small."]}, "run_times": {"this_property": ["r²SCAN single point with electric field gradients, 2 runs (6 atoms): 21 s (1,536 k-points) and 40 s (3,087 k-points) on 16 vCPUs (Intel Xeon).", "r²SCAN single point (6 atoms, 800 k-points): 55 s on 4 vCPUs (Intel Xeon).", "Together these used 20 vCPU-minutes."]}}